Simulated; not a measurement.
{"formula": "Cu6NbO8", "space_group": "F222", "property": "magnetic ground state among collinear orders", "method": {"name": "r²SCAN+U (U = 3 eV on Cu)", "program": "dft", "known_error": "It can choose the wrong order, or give one to a crystal that really has none, and on three antiferromagnets of divalent Cu in our tests, r²SCAN with a U made the strongest coupling 1.3 to 1.9 times the measured one. Its competing phases and elements may have used any of our builds. Put on one zero, their energies agreed within 0.13 meV per atom in nine of ten, but about one magnetic run in fifty ended in another state."}, "notes": ["The moments are spins alone, and a site's is that within a sphere whose radius is about 0.4 of its atom's shortest bond.", "A label such as Cu1 counts that element's sites, in the structure's order."], "caution": "Some of these results are doubtful; see the notes after them.", "structure": {"cell": {"a": 8.988, "b": 9.192, "c": 9.232}, "sites": [["Cu", "8e", 0.2802, 0, 0], ["Cu", "8f", 0, 0.2471, 0], ["Cu", "8g", 0, 0, 0.2253], ["Nb", "4c", 0.25, 0.25, 0.25], ["O", "16k", 0.0952, 0.1195, 0.366], ["O", "16k", 0.1312, 0.1137, 0.1011]], "relaxed_in": "r²SCAN+U (U = 3 eV on Cu)", "starting_structure": "a calculated one from the Alexandria database"}, "values": {"magnetic_order": "ferrimagnetic", "kind_of_order_is_decided_in_this_method": false, "net_moment_μB_per_formula_unit": 1.0, "magnetisation_T": 0.061, "site_moments_μB": {"Cu1": 0.45, "Cu3": -0.6, "Cu2": 0.49, "O2": 0.08}, "spin_polarisation_at_fermi_level_percent": -41, "list_of_orders": [{"order": "the ground state's order (spins opposed in half of the Cu–Cu pairs at 3.11 Å, all at 3.25 Å and none at 4.59 Å)", "energy_meV_per_magnetic_atom": -12.1}, {"order": "spins opposed in half of the Cu–Cu pairs at 3.11 Å, all at 3.25 Å and 1/3 at 4.59 Å", "energy_meV_per_magnetic_atom": -9.6}, {"order": "spins opposed in all of the Cu–Cu pairs at 3.11 Å, all at 3.25 Å and none at 4.59 Å", "energy_meV_per_magnetic_atom": -8.4}, {"order": "spins opposed in 3/4 of the Cu–Cu pairs at 3.11 Å, half at 3.25 Å and 1/3 at 4.59 Å", "energy_meV_per_magnetic_atom": -6.9}, {"order": "parallel spins", "energy_meV_per_magnetic_atom": 0}]}, "ground_state": {"method": "r²SCAN+U", "program": "dft", "energy_above_hull_meV_per_atom": 138}, "notes_on_the_results": {"notes": ["By their coarse meshes of k-points, the list's energies can be several meV off.", "The polarisation is averaged over about 0.1 eV, and is negative since it favours the minority spin.", "The crystal's relaxation began in space group Fm-3m with 15 atoms in the primitive cell, and didn't keep that symmetry.", "The magnetic order is undecided, since the lowest states are too close to rank with confidence. One of them has opposed spins and no net moment, and the values are for another. Spins are parallel out to 3.05 Å, and opposed in all of the Cu2–Cu3 pairs at 3.08 Å and in all of the Cu1–Cu3 pairs at 3.21 Å.", "This is the lowest state found from 14 collinear starts. The list's distances and energies, per Cu, are from rougher runs with fewer k-points, on the structure relaxed from parallel spins. With the two compared states relaxed and with the full k-points, this state lies 18.1 meV per Cu below parallel spins. The list leaves out further states, from −5.9 up.", "The electrons with a U may settle in several states, and this is the lowest that a search found in this cell.", "The majority spin has a gap of 0.67 eV, with the Fermi level within 0.05 eV of its upper edge.", "The crystal comes out as a metal with its U, which suits insulators: a U favours moments, and an order of charges or orbitals that would open a gap can be missed."]}}